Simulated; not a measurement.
{"formula": "CaLuCuSeS2", "space_group": "Cmcm", "property": "refractive index and optical absorption", "method": {"name": "r²SCAN by independent particles, moved to HSE06's gap, without excitons, local fields, phonons or spin–orbit coupling", "program": "dft", "known_error": "In our tests on 54 crystals with direct gaps over 1.2 eV, it missed the refractive index measured below the gap by 3% on average, while Abbe numbers were about a quarter too high, and absorption near the edge was often only half the measured."}, "notes": ["The onsets share the error of HSE06's gap. In our tests on 80 compounds of Cu or Ag, HSE06 missed the measured gap by 0.35 eV on average, and was usually too narrow.", "Coordinates of k are in the reciprocal axes of the conventional cell.", "The remaining notes are on the crystal's structure and ground state.", "r²SCAN puts Cu's and Ag's filled d levels too high, so such a compound's gap is typically 0.6 to 1.1 eV too narrow, and can close."], "structure": {"cell": {"a": 3.837, "b": 12.841, "c": 10.316}, "sites": [["Ca", "4c", 0, 0.2315, 0.25], ["Lu", "4a", 0, 0, 0], ["Cu", "4c", 0, 0.5249, 0.25], ["Se", "4c", 0, 0.9063, 0.25], ["S", "8f", 0, 0.3665, 0.5737]], "relaxed_in": "r²SCAN", "starting_structure": "a calculated one from the Open Quantum Materials Database"}, "values": {"refractive_index_at_long_wavelengths": 2.5, "electronic_permittivity": 6.25, "refractive_index_at_589_nm": 2.66, "refractive_index_at_589_nm_by_polarisation": {"along a": 2.69, "along b": 2.62, "along c": 2.68}, "birefringence_at_long_wavelengths": 0.061, "birefringence_at_589_nm": 0.073, "abbe_number": null, "onset_of_direct_absorption_at_1_per_μm_eV": 2.88, "onset_above_band_gap_eV": 0.75, "onset_of_direct_absorption_at_10_per_μm_eV": 3.84, "direct_absorption_at_589_nm_per_μm": 0, "efficiency_of_an_ideal_solar_cell_0.5_μm_thick_by_direct_absorption_percent": 8.0}, "ground_state": {"method": "r²SCAN", "program": "dft", "energy_above_hull_meV_per_atom": 17, "magnetic_order": "none"}, "notes_on_the_results": {"notes": ["Every transition is moved up by 0.67 eV, which makes the least direct gap 2.21 eV, as in HSE06. The band gap in HSE06 is 2.12 eV, and without phonons nothing is absorbed between the two.", "The transition across r²SCAN's least direct gap, at the zone-boundary point k = (0, 1, 0), is forbidden or nearly so: its Kane energy 2|p|²/m is under 0.01 eV. The first transition at that point whose mean Kane energy is 1 eV or more lies 1.81 eV higher.", "Direct absorption that is under 1 per μm, but can still matter in a thick piece, begins at the least direct gap of 2.21 eV.", "Some polarisation reaches 1 per μm at 2.50 eV, and at 3.15 eV all of them do, a spread of 0.66 eV. By axis, it is first reached at 2.50 eV along a, 2.87 eV along b and 3.15 eV along c.", "Up to 9 eV, the mean ε₂, smoothed by 0.1 eV, has peaks of 11 at 4.5 eV and 7.6 at 7.8 eV.", "The mean index rises by 0.1405 from 656 to 486 nm, for an Abbe number of 11.8, which doesn't count, since the crystal absorbs at or near those wavelengths.", "Sunlight (AM1.5G) offers 12.0 mA/cm² above the band gap of 2.12 eV, of which a film 500 nm thick on a mirror, with no reflection at its front, absorbs 4.8 by direct transitions. With only the radiative loss of a perfect absorber with that gap, a film's efficiency would be 8.0%."]}, "run_times": {"this_property": ["HSE06 single point (12 atoms, 96 k-points): 29 s on 16 vCPUs (AMD EPYC).", "r²SCAN single point with independent-particle optics (12 atoms, 80 k-points, 40-point k-mesh for the optics, 151 bands, k·p interpolation between the k-points): 90 s on 4 vCPUs (Intel Xeon).", "r²SCAN single point with independent-particle optics (12 atoms, 80 k-points, 1 k-point for the optics, 40 empty bands): 38 s on 4 vCPUs (Intel Xeon).", "Together these used 16 vCPU-minutes."]}}